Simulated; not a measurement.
{"formula": "KPb2UBr8", "space_group": "P2/m", "property": "band gap", "method": {"name": "HSE06, without phonons or spin–orbit coupling", "program": "dft", "known_error": "We have no test on such magnets, and in our tests on four magnetic dioxides of actinides HSE06 missed the measured gap by 0.3 eV on average."}, "notes": ["The least direct gap is taken within one spin.", "Spin–orbit coupling, which is left out, may narrow this gap.", "In our tests on 186 insulators with lead, it took 0.3 eV off the gap in the median, and up to 1.4.", "Coordinates of k are in the reciprocal axes of the conventional cell.", "The remaining notes are on the crystal's structure and ground state.", "The ground state's moments on uranium are the spins alone, without the orbital moments that spin–orbit coupling brings. The real moments on uranium, and their order, may be quite different, or they may vanish.", "r²SCAN+U can choose the wrong magnetic order, or give one to a crystal that really has none."], "caution": "The crystal's structure or ground state is in some doubt; see the notes after the results.", "values": {"band_gap_eV": 2.2, "gap_type": "indirect, but nearly direct", "valence_top_at": "Γ", "conduction_bottom_at": "zone-boundary point k = (0.5, 0, 0)", "least_direct_gap_eV": 2.21, "least_direct_gap_at": "zone-boundary point k = (0.5, 0, 0)", "band_gap_with_spin_orbit_eV": null, "sizes_of_the_largest_moments_within_atomic_spheres_μB": {"U": 2.78}}, "structure": {"cell": {"a": 6.886, "b": 9.222, "c": 7.232, "beta": 90.61}, "sites": [["K", "1a", 0, 0, 0], ["Pb", "2l", 0.5, 0.2448, 0.5], ["U", "1b", 0, 0.5, 0], ["Br", "2m", 0.2646, 0, 0.6353], ["Br", "2n", 0.242, 0.5, 0.665], ["Br", "4o", 0.2486, 0.272, 0.1528]], "relaxed_in": "r²SCAN+U (U = 1 eV on uranium)", "starting_structure": "a calculated one from the Alexandria database"}, "ground_state": {"method": "r²SCAN+U", "program": "dft", "energy_above_hull_meV_per_atom": 40, "band_gap_eV": 1.7, "band_gap_with_spin_orbit_eV": 0.9, "magnetic_order": "ferromagnetic", "kind_of_order_is_decided_in_this_method": false}, "notes_on_the_results": {"notes": ["Both edges belong to the majority spin.", "HSE06 with spin–orbit coupling isn't set up here for magnets. The change that the coupling makes in r²SCAN+U would leave a gap of 1.40 eV, but what it does to this partly filled shell there needn't hold in HSE06.", "The remaining notes are on the crystal's structure and ground state.", "The magnetic order is undecided, since the lowest states are too close to rank with confidence."]}, "run_times": {"this_property": ["HSE06 single point with band energies, 2 runs (12 atoms, 20 k-points, bands at 7 k-points, spin-polarised): 7.9 to 12 min each on 16 vCPUs (Intel Xeon).", "PBEsol+U single point, 2 runs (12 atoms, 8 k-points, spin-polarised): 19 to 42 s each on 4 vCPUs (Intel Xeon).", "PBEsol+U search for the lowest filling of the orbitals (12 atoms, 8 k-points, spin-polarised, light settings): 52 s on 4 vCPUs (Intel Xeon).", "Together these used 5.5 vCPU-hours."]}}